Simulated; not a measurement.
{"film": "Mo3Si", "face": "Mo₃Si(110)", "precursor": "Mo(C6H6)2", "co_reactants": ["SiH4"], "abbreviations": {"C6H6": "benzene, C6H6"}, "about": "A calculated cycle of thermal atomic layer deposition (ALD), in growth on one face of the film itself, so it says nothing of nucleation on another material. Its values are calculated, and use a measurement only where they say so. The precursor and the process may never have been tried, and volatility wasn't calculated. * marks an adsorbed species, (g) a gas and (s) a solid. Formulas show which atoms are joined, and no multiple bonds.", "caveat": "In rev-vdW-DF2's tests of this slab with Cl, CO and an adatom, a finer k-mesh than the energies' moved an energy of adsorption by up to 0.008 eV (0.5%), a wider cell (where the site was the same) by 0.005 eV (0.3%), and more held layers by 0.05 eV (3.1%), where the percentages are of those energies' mean size.", "series": ["Thermal ALD on Mo₃Si(110) with SiH4, in which the metal's precursor changes", "Thermal ALD on Mo₃Si(110) from Mo(C6H6)2, in which the co-reactant changes", "Thermal ALD from Mo(C6H6)2 and SiH4, in which the film or its face changes"], "conditions": "Mo(C6H6)2 at 10 Pa for 2 s, then SiH4 at 100 Pa for 10 s, each followed by 5 s in vacuum.", "method": {"slab": "The slab was cut from the crystal at rev-vdW-DF2's lattice (a = 4.891 Å), and is 6.7 Å thick, with its lowest 44% of atoms held and Si outermost. In rev-vdW-DF2 it had the lowest surface energy of 15 endings of 5 low-index faces that aren't polar, each in its smallest cell, at chemical potentials midway between those of the film's equilibria with its two neighbouring solids.", "dft": "Plane-wave PAW DFT in our DFT code. Each adsorbed fragment and each step was calculated alone on a slab about 11 to 14 Å wide. Learned potentials proposed poses and paths, and rev-vdW-DF2 gave the structures and the adsorbates' harmonic vibrations. r²SCAN+rVV10, optB88-vdW and RPBE are single points on those. optB88-vdW is close kin to rev-vdW-DF2, so their agreement shows little. RPBE has no dispersion, and can leave a molecule unbound on those structures, which acts as a false barrier to its landing, so its kinetics means little for bulky precursors.", "network": "The steps were listed by rule: the loss of each ligand, the scissions of small fragments, chosen transfers of H and of ligands, and the ways to volatile products. A step outside that list may be faster. A metal complex or silane that any of our cycles doses is taken only in the pose in which it lands, even where a step makes it on the face. Some have a form that is lower by 0.2 to about 2 eV, so such a step can be far too slow. A larger ligand breaks down only by the one or two routes that a rough search with the learned potential PET-MAD found easiest, and takes H in one order. That choice matters: for one Ru precursor, adding other cycles' carbon fragments cut the growth 7 to 600 times, and the precursor's own deposition thousands of times.", "rates": "Harmonic transition-state theory, on the adsorbates' own modes less a saddle's lowest, with those under 50 cm⁻¹ raised to that, and ideal gases with their full entropy. There's no tunnelling, and equivalent paths count once. Diffusion and a molecule's landing in its adsorbed state are assumed to have no barrier. An atom joins or leaves a solid, with no barrier, as a bare adatom. On a flat face a lone one usually lies well above the solid, so the last ligand may leave more easily at a real step or island. A metal atom can also do so with one of the face's O, as at a kink, and in a further run with one halogen. Either can give etching, which may or may not be real. Where DFT's layers of a compound film's own elements, or of Al or Zn, gather into islands, atoms also pass straight between those and the solids, which can speed etching as well as growth, though a step's values are a lone adatom's. Other atoms first have to leave theirs.", "simulation": "Our own mean-field rate equations, with 15 sites a nm² and nothing fitted to measurements, ran from the clean face for up to 100 cycles. Residues can go on building up for thousands, so even a growth that isn't marked as still changing may later fall, or stop. By-products never return, one with a metal, Si or B but no C or H leaves no faster than its vapour pressure in that functional allows (where it isn't also a reactant, and the calculated solids and 100 Pa of O2 can make it up; RPBE's is often many powers of ten above the others', and can give false etching), and the face keeps its structure. In a cycle, residues stay on top and block the face, and a solid that their chemical potentials favour is only noted. The precursor was also run by itself, on the steps that all its cycles on this face share, and once more with its metal's carbides, nitrides, oxides and phosphides free to grow and one atomic layer of the film within reach. Any carbon of its own can also become graphite, with no barrier, in a third such run, and in no other. In those three its own O, and its N except on a nitride, are crowded as its other fragments are. No other solid has a surface of its own, so the model can miss the growth of an oxide that ends a real window. The cycles ended sooner only where they repeated exactly, or were very slow to integrate. Any others are marked as still changing if their deposit varied by over 5% plus 0.005 atoms a nm² in the last 30, unless they swing. A swing's mean can depend on the time steps. The metal and each calculated compound of the film's two elements can grow, with no barrier to nucleation or to mixing, though a bare metal atom reaches a compound only through its pure solid, and one atomic layer of the earlier film can react in each cycle, or in the whole of a reactant's run by itself. Many windows rest on that depth. Si or B that nothing takes up stays adsorbed, so its dose limits itself by assumption. Bare foreign adatoms that are under 1e-20 a site name no solid, unless the face also holds islands of them, or bare carbon chains.", "crowding": "A fragment's binding weakens as in DFT's layers of it, or of one with the same two or more atoms other than H, and steeply beyond the densest, which a small cell can make too sharp for a large ligand. Any other, and NH3, is raised by the layer's spreading pressure times its van der Waals footprint, and if it's volatile by at most its binding. Any attraction in DFT's layers is left out, unless single atoms gather into islands. A gas with a calculated vapour pressure counts as volatile above 1e-4 Pa, a sharp switch that can itself start or stop the growth. Only this cycle's own layers lend their curves, so another cycle on this face may crowd the same fragment differently. A molecule that may lie on top of the layer takes almost no room, so one that evaporates slowly can pile up past a layer. A metal complex's saddle is raised as its reactants are, and any other by the mean of its two sides. There are no hydrogen bonds between unlike species, so NH3 and H2O are hindered too much. In 5678 of our rev-vdW-DF2 calculations of a fragment or a saddle in a layer of another, made after this rule was chosen, the mean rise was 0.52 eV, and 0.80 eV by this rule, whose mean error was 0.50 eV (77% of the rises' mean size). 40% of those layers were of O, CO, Cl or F, and 75% on pure metals. A full layer can jam, since a step's products need their whole size in it, which can give a false lack of growth. Growth can be very sensitive to those sizes: making one residue 7% smaller cut one cycle's a hundredfold, and giving fragments that differ only in H their own sizes, in place of one, moved some onsets by over 200 K, in several functionals alike. The model also assumes that H crowds only H, that bare metal atoms crowd only each other, that a co-reactant's own O, N, halogen, Si, B, Al or Zn species crowd only each other (but for O beside a halide or oxide precursor), and that all the rest crowd each other. In DFT's layers those groups do crowd each other. The assumption stands in for a real layer's defects and for reactions on top of it, so the groups' amounts can add up to more than a real face holds. One further run has a single group. Where a layer was calculated in two cells, and its lone fragment binds more strongly in the wider one than in the narrower, that gain is left out, as is any smaller repulsion."}, "checks_against_measurements": ["This model missed our pass mark against published processes (70% of each outcome right, and temperatures within 50 K, better than guessing their median and 75% in order). So did an earlier version, whose cases guided its changes. It ran at its own doses, on flat faces, and is fitted to no case, but wasn't built blind to any. Growth counted, self-limited or not, at any temperature that the paper tried, unless one foreign solid stayed favoured. The figures are rev-vdW-DF2's. Its new cases are too few for a pass. Of 6 processes that grew the metal, it grew it in 3, but all of those are just old cases with one more dose. In 6 that grew an oxide or a nitride, it grew no metal, but nothing else either. For 7 precursors, its temperatures of decomposition were a mean 219 K from the published ones (42% of the absolute temperature; +162 K with its sign), or 120 K (23%; +40 K) if their carbon can become graphite, against 85 K for guessing their median. Many of the published ones are only upper bounds, and one is disputed. On the old cases, which are no test of the changes, it grew the metal in 19 of the 24 that did (RPBE in 4, and rev-vdW-DF2 in 2 if every adsorbate crowds every other), and wrongly in 3 of the 11 that didn't. It was off by 78 K (16%; +58 K) in 18 lowest reported temperatures of growth, against 47 K for guessing, and by 267 K (50%; +255 K) in 8 of decomposition, or 126 K (24%; +37 K) with graphite, against 86 K. Temperatures outside 50 to 650 °C count as those ends, and without graphite 9 of the 15 precursors didn't decompose below 650 °C. Most of the processes that grew the metal burn the ligands of Ru, Rh or Ir, and none confirms the model's growth from a chloride, or of a silicide or an aluminide.", "Against the tabulated enthalpies of 26 whole reactions of 12 precursors (halides, carbonyls and RuO₄), for each molecule of precursor, the mean absolute error was 1.57 eV (47% of the mean size) in rev-vdW-DF2, 1.59 (47%) in r²SCAN+rVV10, 1.94 (57%) in optB88-vdW and 1.76 (52%) in RPBE. Every one was too far uphill in every method, so the methods' spread doesn't show this error. VASP repeated three of them in all but RPBE, and was a further 0.05 to 0.36 eV uphill (2% to 13% of the error). In rev-vdW-DF2, 93 differences between them of over 0.3 eV (5.1 on average) were 15% off, and 95% had the right sign. So rev-vdW-DF2 missed our pass mark (0.5 eV and 15%). For 3 that burn two precursors' ligands, the mean absolute error was 5.53 eV (8.9% of the mean size) in rev-vdW-DF2, 4.46 (7.1%) in r²SCAN+rVV10, 5.67 (9.1%) in optB88-vdW and 4.88 (7.8%) in RPBE. So rev-vdW-DF2 missed our pass mark (the same).", "Against 15 barriers of small molecules on Ru, Rh, Ir and NiAl, derived from measurements (three are those of functionals that match molecular beams, one of them RPBE), the mean absolute error was 0.41 eV (46% of the mean size) in rev-vdW-DF2, 0.50 (55%) in r²SCAN+rVV10, 0.35 (39%) in optB88-vdW and 0.16 (18%) in RPBE. On average rev-vdW-DF2 put the 7 from the gas 0.56 eV (77%) too low, the 5 splittings on the surface 0.29 eV (31%) too low and the 3 recombinations 0.28 eV (22%) too high. In rev-vdW-DF2, 29 differences between them of over 0.2 eV (0.87 on average) were 58% off, and 86% had the right sign. So rev-vdW-DF2 missed our pass mark (0.2 eV and 25%, with differences under 50% off and 85% right in sign). RPBE met it. Trends between faces are barely tested. No measured case had a halogen, a precursor or a large ligand, or was on Mo or a silicide.", "Against 9 binding energies of H, O and small molecules on Ru, Rh and Ir, derived from measurements, the mean absolute error was 0.33 eV (29% of the mean size) in rev-vdW-DF2, 0.49 (43%) in r²SCAN+rVV10, 0.33 (29%) in optB88-vdW and 0.29 (25%) in RPBE. In rev-vdW-DF2, all of them were too strong. RPBE's error is mostly that of NH₃ and two alkanes, which it binds too weakly or not at all. In rev-vdW-DF2, 7 differences between them of over 0.2 eV (0.61 on average) were 25% off, and 100% had the right sign. So rev-vdW-DF2 missed our pass mark (0.2 eV and 25%, with differences under 50% off and 85% right in sign). Trends between faces are barely tested. No measured case had a halogen, a precursor or a large ligand, or was on Mo or a compound."], "this_network": {"fragments": 52, "steps": {"with a saddle": 61, "with no saddle on their lowest proposed path": 1, "with an estimated top": 1}, "layers": 11}, "how_steps_are_given": "Each functional's list is the reaction energy and the barrier (electronic, in eV), and log10 of the rate constant per second at 200, 300 and 400 °C. All are for the bare face, and count from reactants that lie apart, so crowding changes them. A rate is the constant times each reactant's coverage, and a landing's is for one site at its dose's pressure. The bonds and the prefactor are rev-vdW-DF2's, and the prefactor goes with the electronic barrier at 300 °C. The lists of fastest steps rank only scissions, chosen transfers and desorption, and not additions or most other reverse steps, which may be faster.", "cycle": {"simulation": "rev-vdW-DF2's at 400 °C", "outcome": "no growth of Mo3Si, with solid SiC favoured", "route": "A closed route for one unit of film, which doesn't run at any useful rate. It's pieced together from the commonest steps in any of that simulation's cycles, with a preference for taking up a co-reactant and for ordinary by-products.", "net": {"reaction": "3 Mo(C6H6)2(g) + SiH4(g) → Mo3Si(s) + 6 C6H6(g) + 2 H2(g)", "electronic energy, and free energy at 200, 300 and 400 °C with each gas at 1 bar, in eV": {"rev-vdW-DF2": [-5.86, -8.66, -9.24, -9.81], "r²SCAN+rVV10": [-5.91, -8.72, -9.29, -9.86], "optB88-vdW": [-5.92, -8.72, -9.29, -9.87], "RPBE": [-6.74, -9.54, -10.11, -10.69]}, "agreement": "The functionals agree on the sign at 300 °C, where they differ by up to 0.87 eV, or 9% of its mean size.", "by_other_methods": {"about": "Enthalpy at 298 K, partly from measurement. The gases and the solid's free atoms are in each method, in Gaussians, with rev-vdW-DF2's vibrations. The atoms condense by their elements' measured enthalpies of sublimation (CRC Handbook, 2000), and a compound forms from its elements in rev-vdW-DF2. It has no spin–orbit coupling, whose lowering of a heavy atom would put deposition further downhill. No rate or simulation uses it. Against the tabulated enthalpies of 12 reductions of gaseous halides and oxides by H₂, the mean absolute error was 0.46 eV (20% of the mean size) in ωB97M-V, 0.55 (23%) in ωB97M(2) and 0.35 (15%) in CCSD(T). So ωB97M-V missed our pass mark (0.5 eV and 15%). On the 26 reactions by which the slabs' methods were checked, the mean absolute error was 0.72 eV (21% of the mean size) in ωB97M-V, 0.85 (25%) in ωB97M(2) and 0.32 (9.4%) in CCSD(T). On the 3 that burn ligands, the mean absolute error was 1.68 eV (2.7% of the mean size) in ωB97M-V, 1.68 (2.7%) in ωB97M(2) and 0.32 (2.1%) in CCSD(T) (on the 1 that gave a value). No scored case had Rh or Ir.", "enthalpy_at_25_°C_eV": {"CCSD(T)": -6.45, "ωB97M-V": -7.89, "ωB97M(2)": -5.27}}}, "doses": [{"dose": "Mo(C6H6)2", "sum": "3 Mo(C6H6)2(g) + 6 C2* + Si* → Mo3Si(s) + 8 cyclo[CCCHCHCHCH]* + 2 H2(g)", "steps": [{"step": "Mo(C6H6)2(g) → Mo(C6H6)2*", "times": "3", "rev-vdW-DF2": [-0.96, 0.0, 3.7, 3.7, 3.6], "r²SCAN+rVV10": [-1.09, 0.0, 3.7, 3.7, 3.6], "optB88-vdW": [-1.08, 0.0, 3.7, 3.7, 3.6], "RPBE": [-0.01, 0.0, -0.4, -0.1, 0.1]}, {"step": "Mo(C6H6)2* → Mo(cyclo[CCHCHCHCHCH])(C6H6)* + H*", "times": "3", "rev-vdW-DF2": [-1.42, 0.62, 6.7, 7.7, 8.4], "r²SCAN+rVV10": [-1.4, 0.68, 6.1, 7.2, 7.9], "optB88-vdW": [-1.35, 0.7, 5.9, 7.0, 7.8], "RPBE": [-0.58, 1.02, 2.5, 4.2, 5.4], "bonds_at_the_saddle": "C–H 1.49 Å", "log10_prefactor": 13.2}, {"step": "Mo(cyclo[CCHCHCHCHCH])(C6H6)* → Mo(C6H6)* + cyclo[CCHCHCHCHCH]*", "times": "3", "rev-vdW-DF2": [-0.59, 0.44, 8.1, 8.9, 9.5], "r²SCAN+rVV10": [-0.62, 0.37, 8.8, 9.5, 10.0], "optB88-vdW": [-0.45, 0.43, 8.2, 8.9, 9.5], "RPBE": [-0.43, 0.3, 9.5, 10.1, 10.5], "bonds_at_the_saddle": "Mo–C 3.04 Å", "log10_prefactor": 12.7}, {"step": "Mo(C6H6)* → Mo(cyclo[CCHCHCHCHCH])* + H*", "times": "3", "rev-vdW-DF2": [0.54, 1.67, -3.7, -0.9, 1.1], "r²SCAN+rVV10": [0.52, 1.75, -4.6, -1.6, 0.5], "optB88-vdW": [0.63, 1.75, -4.6, -1.6, 0.5], "RPBE": [0.8, 1.85, -5.6, -2.5, -0.2], "bonds_at_the_saddle": "C–H 1.77 Å", "log10_prefactor": 13.8}, {"step": "Mo(cyclo[CCHCHCHCHCH])* → Mo* + cyclo[CCHCHCHCHCH]*", "times": "3", "note": "Its lowest proposed path had no saddle. Any further barrier is the height of a pose on that path over the lowest one.", "rev-vdW-DF2": [1.49, 1.56, -2.1, 0.9, 3.1], "r²SCAN+rVV10": [1.64, 1.7, -3.5, -0.2, 2.1], "optB88-vdW": [1.39, 1.39, -0.6, 2.0, 3.9], "RPBE": [1.49, 1.49, -1.6, 1.2, 3.2], "log10_prefactor": 14.7}, {"step": "cyclo[CCHCHCHCHCH]* → cyclo[CCCHCHCHCH]* + H*", "times": "6", "rev-vdW-DF2": [0.37, 0.78, 6.4, 7.7, 8.5], "r²SCAN+rVV10": [0.4, 0.85, 5.7, 7.1, 8.0], "optB88-vdW": [0.41, 0.81, 6.1, 7.4, 8.3], "RPBE": [0.28, 0.66, 7.7, 8.8, 9.5], "bonds_at_the_saddle": "C–H 1.62 Å", "log10_prefactor": 14.5}, {"step": "C2* + H* → CHC*", "times": "4", "rev-vdW-DF2": [-0.51, 0.44, 8.7, 9.5, 10.1], "r²SCAN+rVV10": [-0.48, 0.51, 7.9, 8.9, 9.5], "optB88-vdW": [-0.56, 0.42, 8.9, 9.6, 10.2], "RPBE": [-0.61, 0.41, 9.1, 9.8, 10.3], "bonds_at_the_saddle": "C–H 1.53 Å", "log10_prefactor": 13.4}, {"step": "C2* → 2 C*", "times": "2", "rev-vdW-DF2": [1.4, 1.71, -4.6, -1.5, 0.6], "r²SCAN+rVV10": [1.55, 1.89, -6.5, -3.1, -0.7], "optB88-vdW": [1.43, 1.79, -5.4, -2.2, 0.1], "RPBE": [1.37, 1.66, -4.1, -1.1, 1.0], "bonds_at_the_saddle": "C–C 2.10 Å", "log10_prefactor": 13.5}, {"step": "C* + H* → CH*", "times": "4", "rev-vdW-DF2": [-1.02, 0.28, 10.7, 11.2, 11.6], "r²SCAN+rVV10": [-1.06, 0.35, 9.9, 10.5, 11.0], "optB88-vdW": [-1.1, 0.25, 11.1, 11.5, 11.8], "RPBE": [-1.14, 0.27, 10.8, 11.3, 11.6], "bonds_at_the_saddle": "C–H 1.61 Å", "log10_prefactor": 13.7}, {"step": "CHC* + CH* → CHCHC*", "times": "4", "rev-vdW-DF2": [-0.94, 0.75, 4.9, 6.3, 7.3], "r²SCAN+rVV10": [-1.03, 0.81, 4.3, 5.8, 6.9], "optB88-vdW": [-0.99, 0.72, 5.3, 6.6, 7.6], "RPBE": [-1.08, 0.65, 6.0, 7.2, 8.1], "bonds_at_the_saddle": "C–C 2.08 Å", "log10_prefactor": 12.9}, {"step": "2 CHCHC* → CCHCHCHCHC*", "times": "2", "rev-vdW-DF2": [0.58, 1.73, -5.3, -2.1, 0.1], "r²SCAN+rVV10": [0.68, 1.81, -6.2, -2.9, -0.5], "optB88-vdW": [0.69, 1.74, -5.5, -2.2, 0.0], "RPBE": [0.74, 1.75, -5.5, -2.3, 0.0], "bonds_at_the_saddle": "C–C 2.10 Å", "log10_prefactor": 13.0}, {"step": "CCHCHCHCHC* → cyclo[CCCHCHCHCH]*", "times": "2", "rev-vdW-DF2": [-0.32, 1.13, 2.3, 4.5, 6.1], "r²SCAN+rVV10": [-0.36, 1.24, 1.2, 3.6, 5.3], "optB88-vdW": [-0.56, 0.96, 4.2, 6.1, 7.4], "RPBE": [-0.91, 0.63, 7.7, 8.9, 9.8], "bonds_at_the_saddle": "C–C 2.20 Å", "log10_prefactor": 14.5}, {"step": "2 H* → H2*", "times": "2", "rev-vdW-DF2": [-0.2, 0.04, 13.0, 13.1, 13.1], "r²SCAN+rVV10": [-0.16, 0.1, 13.0, 13.1, 13.1], "optB88-vdW": [-0.27, 0.0, 13.0, 13.1, 13.1], "RPBE": [-0.3, 0.0, 13.0, 13.1, 13.1], "bonds_at_the_saddle": "H–H 1.39 Å", "log10_prefactor": 13.4}, {"step": "H2* → H2(g)", "times": "2", "rev-vdW-DF2": [0.38, 0.38, 11.6, 12.2, 12.5], "r²SCAN+rVV10": [0.45, 0.45, 10.9, 11.5, 12.0], "optB88-vdW": [0.32, 0.32, 12.2, 12.6, 12.9], "RPBE": [0.16, 0.16, 13.0, 13.1, 13.1], "log10_prefactor": 15.5}, {"step": "Mo* → Mo(s)", "times": "3", "reaction_energy_eV": {"rev-vdW-DF2": -1.19, "r²SCAN+rVV10": -1.27, "optB88-vdW": -1.19, "RPBE": -1.09}}, {"step": "3 Mo(s) + Si* → Mo3Si(s)", "reaction_energy_eV": {"rev-vdW-DF2": -0.87, "r²SCAN+rVV10": -1.03, "optB88-vdW": -0.8, "RPBE": -0.95}}]}, {"dose": "SiH4", "sum": "8 cyclo[CCCHCHCHCH]* + SiH4(g) → 6 C6H6(g) + 6 C2* + Si*", "steps": [{"step": "cyclo[CCCHCHCHCH]* → CCHCHCHCHC*", "times": "2", "rev-vdW-DF2": [0.32, 1.45, -1.4, 1.2, 3.1], "r²SCAN+rVV10": [0.36, 1.59, -2.9, 0.0, 2.0], "optB88-vdW": [0.56, 1.52, -2.1, 0.7, 2.6], "RPBE": [0.91, 1.54, -2.3, 0.5, 2.4], "bonds_at_the_saddle": "C–C 2.20 Å", "log10_prefactor": 14.0}, {"step": "CCHCHCHCHC* → 2 CHCHC*", "times": "2", "rev-vdW-DF2": [-0.58, 1.14, 1.2, 3.3, 4.8], "r²SCAN+rVV10": [-0.68, 1.13, 1.3, 3.4, 4.8], "optB88-vdW": [-0.69, 1.05, 2.2, 4.1, 5.5], "RPBE": [-0.74, 1.01, 2.6, 4.5, 5.8], "bonds_at_the_saddle": "C–C 2.10 Å", "log10_prefactor": 13.3}, {"step": "CHCHC* → CHC* + CH*", "times": "4", "rev-vdW-DF2": [0.94, 1.69, -3.6, -0.6, 1.5], "r²SCAN+rVV10": [1.03, 1.84, -5.2, -1.9, 0.4], "optB88-vdW": [0.99, 1.7, -3.8, -0.7, 1.4], "RPBE": [1.08, 1.73, -4.1, -1.0, 1.2], "bonds_at_the_saddle": "C–C 2.08 Å", "log10_prefactor": 14.2}, {"step": "SiH4(g) → SiH4*", "rev-vdW-DF2": [-1.39, 0.0, 5.2, 5.1, 5.1], "r²SCAN+rVV10": [-1.52, 0.0, 5.2, 5.1, 5.1], "optB88-vdW": [-1.25, 0.0, 5.2, 5.1, 5.1], "RPBE": [-0.84, 0.0, 5.2, 5.1, 5.1]}, {"step": "SiH4* → SiH3* + H*", "rev-vdW-DF2": [0.13, 0.2, 11.7, 12.0, 12.2], "r²SCAN+rVV10": [0.06, 0.23, 11.3, 11.7, 12.0], "optB88-vdW": [0.25, 0.25, 10.9, 11.4, 11.7], "RPBE": [0.23, 0.23, 11.1, 11.5, 11.9], "bonds_at_the_saddle": "Si–H 2.41 Å", "log10_prefactor": 13.8}, {"step": "SiH3* → SiH2* + H*", "rev-vdW-DF2": [0.09, 0.1, 11.9, 12.1, 12.3], "r²SCAN+rVV10": [0.13, 0.13, 11.4, 11.7, 12.0], "optB88-vdW": [0.1, 0.1, 11.8, 12.0, 12.2], "RPBE": [0.14, 0.14, 11.3, 11.6, 11.9], "bonds_at_the_saddle": "Si–H 2.32 Å", "log10_prefactor": 13.0}, {"step": "SiH2* → SiH* + H*", "rev-vdW-DF2": [0.23, 0.23, 10.7, 11.2, 11.5], "r²SCAN+rVV10": [0.19, 0.19, 11.1, 11.5, 11.8], "optB88-vdW": [0.29, 0.29, 10.1, 10.6, 11.1], "RPBE": [0.28, 0.28, 10.1, 10.7, 11.1], "bonds_at_the_saddle": "Si–H 2.43 Å", "log10_prefactor": 13.2}, {"step": "SiH* → Si* + H*", "rev-vdW-DF2": [0.02, 0.29, 10.3, 10.8, 11.1], "r²SCAN+rVV10": [0.04, 0.39, 9.2, 9.9, 10.3], "optB88-vdW": [0.14, 0.35, 9.6, 10.2, 10.6], "RPBE": [0.16, 0.37, 9.5, 10.1, 10.5], "bonds_at_the_saddle": "Si–H 1.86 Å", "log10_prefactor": 13.3}, {"step": "2 CH* → C2H2*", "times": "2", "rev-vdW-DF2": [-0.38, 0.58, 6.7, 7.8, 8.6], "r²SCAN+rVV10": [-0.45, 0.61, 6.4, 7.6, 8.4], "optB88-vdW": [-0.4, 0.62, 6.4, 7.6, 8.4], "RPBE": [-0.45, 0.59, 6.7, 7.8, 8.6], "bonds_at_the_saddle": "C–C 2.16 Å", "log10_prefactor": 13.0}, {"step": "C2H2* → CHC* + H*", "times": "2", "rev-vdW-DF2": [0.52, 0.79, 5.9, 7.2, 8.1], "r²SCAN+rVV10": [0.54, 0.88, 5.0, 6.4, 7.4], "optB88-vdW": [0.61, 0.86, 5.1, 6.5, 7.5], "RPBE": [0.75, 1.02, 3.5, 5.2, 6.4], "bonds_at_the_saddle": "C–H 1.64 Å", "log10_prefactor": 14.1}, {"step": "CHC* → C2* + H*", "times": "6", "rev-vdW-DF2": [0.51, 0.95, 4.4, 6.0, 7.1], "r²SCAN+rVV10": [0.48, 0.99, 4.0, 5.6, 6.8], "optB88-vdW": [0.56, 0.98, 4.1, 5.7, 6.9], "RPBE": [0.61, 1.02, 3.7, 5.4, 6.6], "bonds_at_the_saddle": "C–H 1.53 Å", "log10_prefactor": 14.3}, {"step": "cyclo[CCCHCHCHCH]* + H* → cyclo[CCHCHCHCHCH]*", "times": "6", "rev-vdW-DF2": [-0.37, 0.4, 9.1, 9.9, 10.4], "r²SCAN+rVV10": [-0.4, 0.45, 8.7, 9.5, 10.1], "optB88-vdW": [-0.41, 0.4, 9.2, 9.9, 10.4], "RPBE": [-0.28, 0.38, 9.4, 10.1, 10.6], "bonds_at_the_saddle": "C–H 1.62 Å", "log10_prefactor": 13.4}, {"step": "cyclo[CCHCHCHCHCH]* + H* → C6H6*", "times": "6", "rev-vdW-DF2": [-0.2, 0.81, 5.2, 6.7, 7.8], "r²SCAN+rVV10": [-0.2, 0.91, 4.2, 5.9, 7.1], "optB88-vdW": [-0.38, 0.71, 6.2, 7.6, 8.5], "RPBE": [-0.76, 0.3, 10.6, 11.2, 11.6], "bonds_at_the_saddle": "C–H 1.73 Å", "log10_prefactor": 13.8}, {"step": "C6H6* → C6H6(g)", "times": "6", "rev-vdW-DF2": [0.53, 0.53, 10.2, 11.0, 11.5], "r²SCAN+rVV10": [0.58, 0.58, 9.6, 10.5, 11.1], "optB88-vdW": [0.62, 0.62, 9.2, 10.2, 10.8], "RPBE": [-0.25, 0.0, 13.0, 13.1, 13.1], "log10_prefactor": 15.6}]}]}, "competing_reactions": {"fastest_steps_of_each_reactant_and_ligand": {"Mo(C6H6)2*": [{"step": "Mo(C6H6)2* → Mo(C6H6)2(g)", "rev-vdW-DF2": [0.96, 0.96, 7.0, 8.5, 9.6], "r²SCAN+rVV10": [1.09, 1.09, 5.6, 7.4, 8.6], "optB88-vdW": [1.08, 1.08, 5.7, 7.5, 8.7], "RPBE": [0.01, 0.01, 13.0, 13.1, 13.1], "log10_prefactor": 17.0}, {"step": "Mo(C6H6)2* → Mo(cyclo[CCHCHCHCHCH])(C6H6)* + H*", "values": "as above"}, {"step": "Mo(C6H6)2* → Mo(C6H6)* + C6H6*", "note": "Its top isn't a converged saddle, but is held where a learned potential's was.", "rev-vdW-DF2": [-2.21, -9.8, -5.6, -2.7], "r²SCAN+rVV10": [-2.22, 2.35, -10.8, -6.5, -3.5], "optB88-vdW": [-2.18, 2.22, -9.4, -5.3, -2.5], "RPBE": [-1.77, 2.04, -7.5, -3.8, -1.2], "log10_prefactor": 14.2}], "SiH4*": [{"step": "SiH4* → SiH3* + H*", "values": "as above"}, {"step": "SiH4* → SiH4(g)", "rev-vdW-DF2": [1.39, 1.39, 2.0, 4.5, 6.2], "r²SCAN+rVV10": [1.52, 1.52, 0.7, 3.4, 5.3], "optB88-vdW": [1.25, 1.25, 3.5, 5.7, 7.3], "RPBE": [0.84, 0.84, 8.0, 9.4, 10.4], "log10_prefactor": 16.8}], "C6H6*": [{"step": "C6H6* → C6H6(g)", "values": "as above"}, {"step": "C6H6* → cyclo[CCHCHCHCHCH]* + H*", "rev-vdW-DF2": [0.2, 1.01, 3.0, 4.6, 5.7], "r²SCAN+rVV10": [0.2, 1.11, 1.9, 3.7, 5.0], "optB88-vdW": [0.38, 1.09, 2.1, 3.8, 5.1], "RPBE": [0.76, 1.06, 2.4, 4.1, 5.3], "bonds_at_the_saddle": "C–H 1.73 Å", "log10_prefactor": 13.5}]}, "the_precursor_alone": {"about": "One dose and purge of the precursor on the clean face at 400 °C, in rev-vdW-DF2's simulation.", "gases_given_off_less_taken_up_per_nm2": {"H2(g)": 5.5, "Mo(C6H6)2(g)": -1.5, "C2H2(g)": 0.055}, "left_on_each_nm2": {"C2*": 3.8, "cyclo[CCCHCHCHCH]*": 1.7}, "one_of_its_routes": "Mo(C6H6)2(g) → Mo(s) + 2 cyclo[CCCHCHCHCH]* + 2 H2(g)", "steps": [{"step": "Mo(C6H6)2(g) → Mo(C6H6)2*", "values": "as above"}, {"step": "Mo(C6H6)2* → Mo(cyclo[CCHCHCHCHCH])(C6H6)* + H*", "values": "as above"}, {"step": "Mo(cyclo[CCHCHCHCHCH])(C6H6)* → Mo(C6H6)* + cyclo[CCHCHCHCHCH]*", "values": "as above"}, {"step": "Mo(C6H6)* → Mo(cyclo[CCHCHCHCHCH])* + H*", "values": "as above"}, {"step": "Mo(cyclo[CCHCHCHCHCH])* → Mo* + cyclo[CCHCHCHCHCH]*", "values": "as above"}, {"step": "cyclo[CCHCHCHCHCH]* → cyclo[CCCHCHCHCH]* + H*", "times": "2", "values": "as above"}, {"step": "2 H* → H2*", "times": "2", "values": "as above"}, {"step": "H2* → H2(g)", "times": "2", "values": "as above"}, {"step": "Mo* → Mo(s)", "values": "as above"}]}, "by_thermodynamics": {"about": "Each reactant's most favourable overall reaction by itself or with the film, whatever its rate, among the calculated solids and this network's gases, by rev-vdW-DF2's free energy at 300 °C.", "Mo(C6H6)2": {"reaction": "69/4 Mo3Si(s) + Mo(C6H6)2(g) → 23/4 Mo5Si3(s) + 12 Mo2C(s) + 6 H2(g)", "electronic energy, and free energy at 200, 300 and 400 °C with each gas at 1 bar, in eV": {"rev-vdW-DF2": [-4.71, -9.29, -9.92, -10.58], "r²SCAN+rVV10": [-2.77, -7.35, -7.99, -8.64], "optB88-vdW": [-4.64, -9.22, -9.86, -10.52], "RPBE": [-1.45, -6.02, -6.66, -7.32]}, "agreement": "The functionals agree on the sign at 300 °C, where they differ by up to 3.26 eV, or 38% of its mean size."}, "SiH4": {"reaction": "5/4 Mo3Si(s) + SiH4(g) → 3/4 Mo5Si3(s) + 2 H2(g)", "electronic energy, and free energy at 200, 300 and 400 °C with each gas at 1 bar, in eV": {"rev-vdW-DF2": [-0.94, -1.47, -1.57, -1.67], "r²SCAN+rVV10": [-0.94, -1.47, -1.57, -1.67], "optB88-vdW": [-0.76, -1.29, -1.38, -1.49], "RPBE": [-0.76, -1.28, -1.38, -1.49]}, "agreement": "The functionals agree on the sign at 300 °C, where they differ by up to 0.19 eV, or 13% of its mean size."}}, "decomposition_in_the_gas": {"method": "Single points in Gaussian bases in our DFT code, on PBE0-D3(BJ) structures, for the single steps that a search with the learned potential OrbMol-v2 found likeliest. Saddles have transition-state theory's rates, and bonds that break without one a ceiling, from rejoining at every collision. The rates are for 10 Pa of the vapour in 100 Pa of N2, and are forward ones alone, so less is lost where the products rejoin. Surfaces, chains and routes of several steps aren't counted, and can be far faster. Against 5 measured rates of silanes' and aluminium alkyls' eliminations at high pressure, the rates were off by a mean factor of 18.1 in ωB97M-V, 19.8 in PBE0-D3(BJ) and 86.0 in r²SCAN-D4. As free-energy barriers, in ωB97M-V, 8 differences between them of over 0.2 eV (0.68 on average) were 29% off, and 100% had the right sign. So ωB97M-V missed our pass mark (tenfold, with differences under 50% off and 85% right in sign). No transition metal's rate was checked, nor the slowing at low pressure. These rates aren't in the simulation.", "Mo(C6H6)2": {"fastest_at_400_°C": "Mo(C6H6)2 → Mo(C6H6) + C6H6", "doubts": ["Some of these results are doubtful; see the notes after them."], "log10 of a ceiling on the calculated channels' forward rate per second at 200, 300 and 400 °C": {"ωB97M-V": [-17.1, -10.8, -6.5], "PBE0-D3(BJ)": [-18.5, -12.0, -7.5], "r²SCAN-D4": [-19.0, -12.4, -7.8], "ωB97M(2)": [-22.4, -15.2, -10.2], "CCSD(T)": [-21.3, -14.3, -9.4]}, "notes_on_the_results": {"doubts": ["ωB97M-V's energy of Mo(C6H6)2 → Mo(C6H6) + C6H6 is 38 kJ/mol below CCSD(T)'s 370 (both electronic), so the main value is unsure."]}}, "SiH4": {"fastest_at_400_°C": "SiH4 → SiH2 + H2", "doubts": ["This molecule is one of the check's. At 837 °C and high pressure, ωB97M-V's rate for single molecules is 7.4 times too slow."], "log10 of the calculated channels' forward rate per second at 200, 300 and 400 °C": {"ωB97M-V": [-13.9, -9.4, -6.3], "PBE0-D3(BJ)": [-14.8, -10.2, -6.9], "r²SCAN-D4": [-15.2, -10.5, -7.2], "ωB97M(2)": [-14.9, -10.2, -7.0], "CCSD(T)": [-14.4, -9.8, -6.7]}}}}, "simulated_growth": {"about": "Simulated every 25 °C. Growth is the metal's atoms a nm² in the last cycle, and counts from 0.15. It's unlimited, as in chemical vapour deposition, if it's over 30 or if a dose of the precursor by itself still deposits over a quarter as much after 200 to 1,900 s of it, on the shared steps, which lack any traps or routes that this cycle's add. That deposit may then still be changing, by tenfold or more. What one reactant deposits otherwise is named at about that share, and etching is a net loss of the metal. Such rates assume an endless supply of gas. Self-limited growth needn't be saturated, since the cycle may clear the residues that stop a reactant by itself. A window is where growth is self-limited, the metal's share of the deposit is within 9 at.% of the film's, the precursor doesn't go on depositing with its residues, and no foreign solid is named. One is named only if it's favoured at the end of every dose (in unlimited growth, of the precursor's), among the elements and the incomplete set of compounds, nearly all binary, that were calculated. The face also has to hold over one atom a nm² of each of its foreign elements, even if only in whole ligands, so a solid may be favoured within a window too. Of several, the one that gains most for each of its atoms is named, though another may be more stable. All four functionals put every checked deposition from a halide, a carbonyl or RuO4 too far uphill, by about half of its enthalpy's mean size, so a lack of growth, or etching, may be false even where they agree.", "doubt": "The precursor's carbon has no sink in the model's main runs, so any that stays shuts the face, and limits the growth by assumption. A lack of deposition by the precursor alone, or a window's upper end, is therefore no sign that it's stable. In the other limit, if its carbon can also become graphite with no barrier, which may be too easy, the precursor alone first goes on depositing at 300 °C in rev-vdW-DF2. Only bare C atoms and chains become graphite, so any other fragments can jam the face, and delay that by over 100 K. ", "rev-vdW-DF2": {"outcomes": {"50 °C": "no growth of Mo3Si", "75 to 650 °C": "no growth of Mo3Si, with solid SiC favoured"}, "°C": [100, 150, 200, 250, 300, 350, 400], "Mo in a cycle": [0, 0, 0, 0, 0, 0, 0], "Si in a cycle": [0, 0, 0.0094, 0, 0, 0, 0], "Mo from the precursor alone, with no sink for its carbon": [0, 0, 0, 0.017, 0, 0, 0], "Mo from the precursor alone, if its residues can form solids, and its carbon graphite, with no barrier": [0, 0, 0, 0.017, 0.43, 2.1, 16], "still_changing_in_the_last_cycle": "225 °C", "C left in broken ligands by its first dose": [9.3, 9.3, 9.3, 9.8, 15, 19, 18], "at_400_°C_where_the_cycles_give_no_growth": {"left_on_each_nm2": {"Si*": 18, "C2*": 7.4}, "most_limiting_step": "SiH4* → SiH3* + H*, in the dose and purge of SiH4. Its barrier on the bare face is 0.20 eV. Made ten times faster both ways, it raises the growth a few cycles later from 1.2e-05 to 3.3e-05, the most of 14 tried that pile up no residue. Over the last 20 of 200 more cycles the mean growth is 1.4e-05 with that haste, and 5.8e-06 without."}}, "r²SCAN+rVV10": {"outcomes": {"50 to 100 °C": "no growth of Mo3Si", "125 to 650 °C": "no growth of Mo3Si, with solid SiC favoured"}, "°C": [100, 150, 200, 250, 300, 350, 400], "Mo in a cycle": [0, 0, 0, 0, 0, 0, 0], "Si in a cycle": [0, 0, 0, 0.007, 0, 0, 0], "Mo from the precursor alone, with no sink for its carbon": [0, 0, 0, 0.0099, 0, 0, 0], "Mo from the precursor alone, if its residues can form solids, and its carbon graphite, with no barrier": [0, 0, 0, 0.0099, 0, 0.73, 2.7], "still_changing_in_the_last_cycle": "250 °C", "C left in broken ligands by its first dose": [9.3, 9.3, 9.3, 9.4, 11, 18, 18], "at_400_°C_where_the_cycles_give_no_growth": {"left_on_each_nm2": {"Si*": 18, "C2*": 7.2, "cyclo[CCCHCHCHCH]*": 0.12}}}, "optB88-vdW": {"outcomes": {"50 to 75 °C": "no growth of Mo3Si", "100 to 650 °C": "no growth of Mo3Si, with solid SiC favoured"}, "°C": [100, 150, 200, 250, 300, 350, 400], "Mo in a cycle": [0, 0, 0, 0, 0, 0, 0], "Si in a cycle": [0, 0, 0, 0.0073, 0, 0, 0], "Mo from the precursor alone, with no sink for its carbon": [0, 0, 0, 0.0097, 0, 0, 0], "Mo from the precursor alone, if its residues can form solids, and its carbon graphite, with no barrier": [0, 0, 0, 0.0097, 0.069, 1.3, 4.4], "still_changing_in_the_last_cycle": "250 °C", "C left in broken ligands by its first dose": [9.3, 9.3, 9.3, 9.4, 11, 18, 18], "at_400_°C_where_the_cycles_give_no_growth": {"left_on_each_nm2": {"Si*": 18, "C2*": 7.4}, "most_limiting_step": "Mo(C6H6)2* → Mo(cyclo[CCHCHCHCHCH])(C6H6)* + H*, in the dose and purge of Mo(C6H6)2. Its barrier on the bare face is 0.70 eV. Made ten times faster both ways, it raises the growth a few cycles later from 0.00018 to 0.0015, the most of 18 tried that pile up no residue. Over the last 20 of 200 more cycles the mean growth is 0.0018 with that haste, and 0.00018 without."}}, "RPBE": {"outcomes": {"50 to 650 °C": "no growth of Mo3Si"}, "°C": [100, 150, 200, 250, 300, 350, 400], "Mo in a cycle": [0, 0, 0, 0, 0, 0, 0], "Si in a cycle": [0, 0, 0, 0, 0, 0, 0], "Mo from the precursor alone, with no sink for its carbon": [0, 0, 0, 0, 0, 0, 0], "Mo from the precursor alone, if its residues can form solids, and its carbon graphite, with no barrier": [0, 0, 0, 0, 0, 0, 0], "C left in broken ligands by its first dose": [0, 0, 0, 0, 0, 0, 0], "at_400_°C_where_the_cycles_give_no_growth": {"left_on_each_nm2": {"Si*": 16}, "most_limiting_step": "Mo(C6H6)2* → Mo(cyclo[CCHCHCHCHCH])(C6H6)* + H*, in the dose and purge of Mo(C6H6)2. Its barrier on the bare face is 1.02 eV. Made ten times faster both ways, it raises the growth a few cycles later from 6e-07 to 6e-06, the most of 17 tried that pile up no residue. Over the last 20 of 200 more cycles the mean growth is 6e-06 with that haste, and 6e-07 without."}}, "rev-vdW-DF2, if every adsorbate crowds every other": {"50 to 650 °C": "no growth of Mo3Si"}}, "one_simulated_cycle": {"about": "Cycle 100 of rev-vdW-DF2's simulation at 400 °C, on each nm². Only the largest amounts are given.", "doses": [{"dose": "Mo(C6H6)2", "gases_given_off_less_taken_up": {}, "left_after_its_purge": {"Si*": 18, "C2*": 7.4}, "change_in_solids": {}}, {"dose": "SiH4", "gases_given_off_less_taken_up": {}, "left_after_its_purge": {"Si*": 18, "C2*": 7.4}, "change_in_solids": {}}]}, "simulated_window_up_to_400_°C": {"rev-vdW-DF2": "none", "r²SCAN+rVV10": "none", "optB88-vdW": "none", "RPBE": "none", "agreement": "No functional has one.", "rev-vdW-DF2, if every adsorbate crowds every other": "none"}}